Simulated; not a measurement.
{"formula": "Ag5In4", "space_group": "P-1", "property": "Bader charges", "method": {"name": "r²SCAN, with Bader's analysis of the density", "program": "our DFT code", "known_error": "In our tests on over 100 crystals, our DFT code's and VASP's mean charges of an element differed by 0.01 e in the median, and by about 0.3 e at most, in perchlorates, where our DFT code's match a calculation with all the electrons."}, "notes": ["Sites are numbered by element in the order of the structure's list, and are given only where an element's atoms differ by 0.05 e or more.", "A Bader charge is not an oxidation state: in a salt it's usually smaller, and in an alloy it also counts how the atoms share the space.", "Our own script averages the atoms' charges, and gives any maximum of the density on a bond between two like atoms of a non-metal or metalloid to those atoms.", "Electrons between the atoms, as in an electride, count as an atom's unless the density has a maximum there."], "values": {"mean_charges_e": {"Ag": -0.19, "In": 0.24}, "charges_of_unlike_sites_e": {"In1": 0.28, "In2": 0.21}, "mean_basin_volumes_Å3": {"Ag": 19.7, "In": 20.5}}, "structure": {"cell": {"a": 4.267, "b": 5.142, "c": 9.635, "alpha": 72.06, "beta": 88.01, "gamma": 64.61}, "sites": [["Ag", "1a", 0, 0, 0], ["Ag", "2i", 0.3253, 0.3372, 0.7682], ["Ag", "2i", 0.337, 0.3344, 0.4473], ["In", "2i", 0.0044, 0.9883, 0.3389], ["In", "2i", 0.3331, 0.3328, 0.1124]], "relaxed_in": "r²SCAN", "starting_structure": "a calculated one from the Alexandria database"}, "ground_state": {"method": "r²SCAN", "program": "our DFT code", "energy_above_hull_meV_per_atom": 57, "magnetic_order": "none"}, "run_times": {"this_property": ["Our DFT code, r²SCAN single point with Bader charges (9 atoms, 560 k-points): 22 s on 16 vCPUs (AMD EPYC)."]}}